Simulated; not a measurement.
{"formula": "SrPd4In", "space_group": "F-43m", "property": "plasma frequency and Fermi velocity", "method": {"name": "r²SCAN", "program": "The DFT code and BoltzTraP2 26.3.1", "known_error": "In our tests on 28 metals, its plasma frequencies missed the measured ones by 13% in the median and were mostly too high, most of all in the magnets Fe and FeSn, at 1.7 and 2.6 times the measured."}, "notes": ["BoltzTraP2 interpolated the bands from 72 irreducible k-points. The sums over the Fermi surface are at 300 K, without spin–orbit coupling. The plasma frequency is Drude's, unscreened. All electrons are taken to have one mean free path λ, which isn't calculated. Correlations that make electrons heavier are left out."], "structure": {"cell": {"a": 7.674}, "sites": [["Sr", "4a", 0, 0, 0], ["Pd", "16e", 0.6242, 0.6242, 0.6242], ["In", "4c", 0.25, 0.25, 0.25]], "relaxed_in": "r²SCAN", "starting_structure": "a calculated one from the Alexandria database"}, "values": {"plasma_frequency_eV": 3.89, "rms_fermi_velocity_1e5_m_per_s": 4.94, "resistivity_times_mean_free_path_1e-16_ohm_m2": 16.6}, "ground_state": {"method": "r²SCAN", "program": "dft", "energy_above_hull_meV_per_atom": 88, "magnetic_order": "none"}, "notes_on_the_results": {"notes": ["On their own k-mesh, these sums have 0.45 states per eV and atom at the Fermi level."]}, "run_times": {"this_property": ["r²SCAN single point with band energies, 3 runs (6 atoms, 432 k-points): from 9 s (bands at 35 k-points) to 27 s (bands at 320 k-points) on 4 vCPUs (AMD EPYC), summing to 46 s.", "BoltzTraP2, band interpolation and Boltzmann transport, 2 runs (6 atoms, 6 bands): 5 s (35 irreducible k-points) and 6 s (72 irreducible k-points) on 4 vCPUs (AMD EPYC).", "Together these used 3.8 vCPU-minutes."]}}